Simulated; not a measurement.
{"formula": "Pb3O2(SeO3)", "space_group": "Cmc2_1", "property": "effective masses", "method": {"name": "r²SCAN+rVV10 without spin–orbit coupling or phonons, as the bare bands' conductivity masses, averaged over each edge's carriers at 300 K", "program": "The DFT code and BoltzTraP2 26.3.1", "known_error": "Without spin–orbit coupling, masses in compounds of Tl, Pb, Bi, Po or At can be far off, and in our tests on two lead chalcogenides were about four times the measured ones or more."}, "notes": ["The layers lie in the ac plane.", "A carrier's mass is the harmonic mean over directions.", "The distance to the next band is the least at one k-point, among the states within 0.1 eV of the edge.", "Spin–orbit coupling on its heavy atoms can change the masses markedly.", "Coordinates of k are in the reciprocal axes of the conventional cell.", "The remaining notes are on the crystal's structure and ground state.", "The gap in r²SCAN+rVV10 is typically 20 to 30% too narrow, by our tests.", "With spin–orbit coupling a gap in r²SCAN+rVV10 is usually too narrow, so it needn't be nearer the real one than the gap without."], "values": {"electron_mass_mₑ": 1.0, "electron_masses_by_direction_mₑ": {"along c": 0.85, "along b": 0.94, "along a": 1.5}, "electron_mass_within_layers_mₑ": 1.1, "electron_density_of_states_mass_mₑ": 2.4, "effective_density_of_conduction_states_at_300_K_per_cm3": 9.3e+19, "conduction_bottom_at": "near k = (0, 0, 0.3)", "distance_to_the_next_conduction_band_eV": 0.01, "hole_mass_mₑ": 2.0, "hole_masses_by_direction_mₑ": {"along b": 0.97, "along a": 2.8, "along c": 7.2}, "hole_mass_within_layers_mₑ": 4.0, "hole_density_of_states_mass_mₑ": 2.5, "effective_density_of_valence_states_at_300_K_per_cm3": 1e+20, "valence_top_at": "Γ", "distance_to_the_next_valence_band_eV": 0.32}, "structure": {"cell": {"a": 10.523, "b": 10.64, "c": 5.728}, "sites": [["Pb", "4a", 0, 0.1182, 0], ["Pb", "8b", 0.2469, 0.1146, 0.4993], ["Se", "4a", 0, 0.3721, 0.5542], ["O", "4a", 0, 0.2198, 0.4664], ["O", "8b", 0.1284, 0.4308, 0.4063], ["O", "8b", 0.134, 0.0026, 0.2364]], "relaxed_in": "r²SCAN+rVV10", "starting_structure": "a measured one from the Crystallography Open Database"}, "ground_state": {"method": "r²SCAN+rVV10", "program": "dft", "energy_above_hull_meV_per_atom": 0, "magnetic_order": "none"}, "notes_on_the_results": {"notes": ["The conduction band comes within 0.02 eV of its bottom at Γ too."]}, "run_times": {"this_property": ["r²SCAN+rVV10 single point with band energies, 6 runs (18 atoms, 36 k-points): from 15 s (bands at 39 k-points) to 43 s (bands at 320 k-points) on 16 vCPUs (AMD EPYC), summing to 3.3 min.", "BoltzTraP2, band interpolation and Boltzmann transport (18 atoms, 5 bands, 583 irreducible k-points): 15 s on 4 vCPUs (AMD EPYC).", "Together these used 54 vCPU-minutes."]}}